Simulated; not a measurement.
{"formula": "BaPtAuZn2", "space_group": "I4mm", "property": "optical response and colour of a metal", "method": {"name": "r²SCAN", "program": "dft", "known_error": "In our tests on 21 metals, its reflectance near 633 nm missed the measured one by 4 percentage points in the median, but by 19 to 28 in copper, TiN and AuAl₂, and in an earlier test by 38 in VN."}, "notes": ["The spectrum is that of independent particles, without local fields or spin–orbit coupling. The free electrons' damping isn't calculated, but taken as 0.1 eV. The transitions between bands are smeared by 0.1 eV, and their lifetimes, which would smooth peaks and dips, are left out.", "A reflectance is a flat surface's at normal incidence, and the colour is that of its mirror reflection in daylight. They and ε are means over polarisations. The film is free-standing and has that mean ε, and the sunlight is AM1.5G. The sphere is far smaller than the wavelength, and a value for a range is a mean over photon energy.", "r²SCAN puts the filled d bands of Au too high, so any transitions from them begin too low, in a true metal by some tenths of an eV.", "The lowest plasmon is taken as the first energy at which ε₁ rises through zero with an ε₂ under 2, or under 5 if that zero is sharp. The strongest peak of energy loss can lie far higher. Over 8 eV ε₁ often grazes zero, so the plasmon can be many eV wide, and another zero could have counted. Its energy hasn't been tested against measurement."], "structure": {"cell": {"a": 4.456, "c": 11.04}, "sites": [["Ba", "2a", 0, 0, 0], ["Pt", "2a", 0, 0, 0.3692], ["Au", "2a", 0, 0, 0.6236], ["Zn", "4b", 0, 0.5, 0.257]], "relaxed_in": "r²SCAN", "starting_structure": "a calculated one from the Open Quantum Materials Database"}, "values": {"unscreened_plasma_energy_of_free_electrons_eV": 5.1, "least_unscreened_plasma_energy_over_polarisations_eV": 4.78, "polarisation_of_plasmon_and_onset": "none, as they are those of the mean ε", "lowest_plasmon_eV": 10.26, "interband_onset_eV": null, "reflectance_percent": {"450 nm": 50, "550 nm": 55, "633 nm": 66, "650 nm": 66}, "permittivity_at_633_nm": {"ε1": -11, "ε2": 15}, "interband_ε2": {"0.5 eV": 21, "0.75 eV": 21, "1 eV": 26, "1.25 eV": 26, "1.5 eV": 21, "2 eV": 13, "3 eV": 9.4, "5 eV": 4.1}, "plasmonic_quality_−ε1/ε2_at_633_nm": 0.73, "colour_CIELAB": {"L*": 80, "a*": 4, "b*": 7, "C*": 9}, "sunlight_absorbed_by_an_opaque_piece_percent": 38, "daylight_through_a_10_nm_film_percent": 34, "width_of_hyperbolic_range_eV": 0.0, "absorption_of_a_small_sphere_in_water_um2_per_um3": {"400 to 700 nm": 23, "700 to 1350 nm": 6.0}, "mean_interband_ε2_from_800_to_2500_nm": 23}, "ground_state": {"method": "r²SCAN", "program": "dft", "energy_above_hull_meV_per_atom": 33, "magnetic_order": "none"}, "notes_on_the_results": {"notes": ["The free electrons' plasma energy is 5.10 eV (5.3 across c and 4.8 along c). The mean ε₁ first rises through zero at 6.88 eV, but with an ε₂ of 2.6 that is too damped to count as a plasmon. With such a loss a zero counts only if its width is under a fifth of its energy, and this one's width is 3.27 eV. The lowest zero that is sharp, or has little loss, is the plasmon at 10.26 eV.", "Up to 8 eV, the mean ε₂ of the transitions between bands has a local peak of 25 at 1.0 eV. It is already over 1 at 0.3 eV, the lowest energy that is looked at, so no onset is given. A clear window, in which it stays under 1 just above the plasmon, is looked for only where the plasmon lies under 5 eV.", "At 633 nm, depending on the polarisation, it reflects 63% across c and 73% along c, a contrast of 10 points.", "The absorption of a small sphere of it in water has no strong, clear peak between 0.5 and 5 eV, but rises to 97 μm² per μm³ by 5 eV. The sphere's plasmon needs ε₁ near −3.5 and a small ε₂.", "From 5.75 eV to 7.02 eV, ε₁ is negative for one polarisation and positive for another, and that is the widest of several such stretches. But to count as hyperbolic it has to be larger in size than ε₂ in both, and no such range is 0.05 eV wide. Within that stretch it comes nearest at 6.20 eV, where ε is −0.73 + 3.1i across c and 0.51 + 2.7i along c."]}, "run_times": {"this_property": ["r²SCAN single point with independent-particle optics (5 atoms, 576 k-points, 80 bands, k·p interpolation between the k-points): 57 s on 4 vCPUs (AMD EPYC)."]}}